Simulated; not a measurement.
{"formula": "C7H4Ag2O6S", "space_group": "P-1", "property": "electric field gradients and quadrupole couplings", "method": {"name": "r²SCAN+rVV10", "program": "dft", "known_error": "In our tests on 74 crystals, 83 quadrupole couplings of various elements lay typically 10% from the measured ones, and within 25% four times in five, though small ones can be far off."}, "notes": ["The gradients are for atoms at rest. Vzz is the tensor's principal value of largest size. A coupling is the size of eQVzz/h, for the isotope's tabulated quadrupole moment Q (Stone, IAEA, INDC(NDS)-0833, 2021). A site's number counts its element's sites in the structure's order.", "Our tests had no ²H. Where water or a CH₃, NH₃ or NH₄ group turns, a measured coupling is an average, and can be far smaller.", "The remaining notes are on the crystal's structure and ground state.", "r²SCAN+rVV10 puts Cu's and Ag's filled d levels too high, so such a compound's gap is typically 0.6 to 1.1 eV too narrow, and can close."], "caution": "Some of these results are doubtful; see the notes after them.", "structure": {"cell": {"a": 6.888, "b": 7.39, "c": 9.668, "alpha": 70.23, "beta": 83.82, "gamma": 70.01}, "sites": [["Ag", "2i", 0.0412, 0.2449, 0.4403], ["Ag", "2i", 0.4176, 0.917, 0.426], ["H", "2i", 0.1409, 0.127, 0.2115], ["H", "2i", 0.2598, 0.3778, 0.7226], ["H", "2i", 0.3065, 0.2347, 0.9733], ["H", "2i", 0.4312, 0.7063, 0.0093], ["C", "2i", 0.0315, 0.328, 0.8467], ["C", "2i", 0.049, 0.1919, 0.1111], ["C", "2i", 0.1437, 0.2518, 0.9776], ["C", "2i", 0.1585, 0.7958, 0.8822], ["C", "2i", 0.1787, 0.6536, 0.1468], ["C", "2i", 0.2609, 0.8776, 0.743], ["C", "2i", 0.2707, 0.7165, 0.0128], ["O", "2i", 0.1167, 0.3821, 0.7135], ["O", "2i", 0.1844, 0.8995, 0.6212], ["O", "2i", 0.2244, 0.7381, 0.3768], ["O", "2i", 0.3068, 0.3808, 0.4054], ["O", "2i", 0.4169, 0.9234, 0.7541], ["O", "2i", 0.4674, 0.4338, 0.7371], ["S", "2i", 0.3218, 0.5775, 0.3091]], "relaxed_in": "r²SCAN+rVV10", "starting_structure": "a measured one from the Crystallography Open Database"}, "values": {"sites": {"Ag1": {"Vzz_1e21_V_per_m2": -7.19, "asymmetry": 0.61}, "Ag2": {"Vzz_1e21_V_per_m2": -10.7, "asymmetry": 0.72}, "H1": {"Vzz_1e21_V_per_m2": 2.84, "asymmetry": 0.05, "isotope": "2H", "quadrupole_coupling_size_MHz": 0.196, "highest_NQR_line_MHz": 0.149}, "H2": {"Vzz_1e21_V_per_m2": 3.08, "asymmetry": 0.14, "isotope": "2H", "quadrupole_coupling_size_MHz": 0.213, "highest_NQR_line_MHz": 0.167}, "H3": {"Vzz_1e21_V_per_m2": 2.92, "asymmetry": 0.08, "isotope": "2H", "quadrupole_coupling_size_MHz": 0.202, "highest_NQR_line_MHz": 0.155}, "H4": {"Vzz_1e21_V_per_m2": 2.94, "asymmetry": 0.04, "isotope": "2H", "quadrupole_coupling_size_MHz": 0.203, "highest_NQR_line_MHz": 0.154}, "C1": {"Vzz_1e21_V_per_m2": -3.37, "asymmetry": 0.12}, "C2": {"Vzz_1e21_V_per_m2": 3.4, "asymmetry": 0.05}, "C3": {"Vzz_1e21_V_per_m2": 1.95, "asymmetry": 0.36}, "C4": {"Vzz_1e21_V_per_m2": 1.66, "asymmetry": 0.7}, "C5": {"Vzz_1e21_V_per_m2": -1.65, "asymmetry": 0.58}, "C6": {"Vzz_1e21_V_per_m2": 3.51, "asymmetry": 0.48}, "C7": {"Vzz_1e21_V_per_m2": 3.46, "asymmetry": 0.2}, "O1": {"Vzz_1e21_V_per_m2": 14.3, "asymmetry": 0.53, "Vzz_axis": "at 47° to the line to its nearest atom, an H", "isotope": "17O", "quadrupole_coupling_size_MHz": 8.84, "highest_NQR_line_MHz": 2.52}, "O2": {"Vzz_1e21_V_per_m2": 10.5, "asymmetry": 0.81, "Vzz_axis": "towards a neighbouring C", "isotope": "17O", "quadrupole_coupling_size_MHz": 6.49, "highest_NQR_line_MHz": 1.77}, "O3": {"Vzz_1e21_V_per_m2": 12.6, "asymmetry": 0.19, "Vzz_axis": "towards a neighbouring S", "isotope": "17O", "quadrupole_coupling_size_MHz": 7.81, "highest_NQR_line_MHz": 2.33}, "O4": {"Vzz_1e21_V_per_m2": 13.1, "asymmetry": 0.32, "Vzz_axis": "towards a neighbouring S", "isotope": "17O", "quadrupole_coupling_size_MHz": 8.13, "highest_NQR_line_MHz": 2.39}, "O5": {"Vzz_1e21_V_per_m2": -11.4, "asymmetry": 0.81, "Vzz_axis": "at 82° to its shortest bond (to C)", "isotope": "17O", "quadrupole_coupling_size_MHz": 7.06, "highest_NQR_line_MHz": 1.93}, "O6": {"Vzz_1e21_V_per_m2": 12.6, "asymmetry": 0.11, "Vzz_axis": "towards a neighbouring S", "isotope": "17O", "quadrupole_coupling_size_MHz": 7.82, "highest_NQR_line_MHz": 2.34}, "S": {"Vzz_1e21_V_per_m2": -1.64, "asymmetry": 0.5, "isotope": "33S", "quadrupole_coupling_size_MHz": 2.75, "highest_NQR_line_MHz": 1.43}}}, "ground_state": {"method": "r²SCAN+rVV10", "program": "dft", "energy_above_hull_meV_per_atom": 236, "magnetic_order": "none"}, "notes_on_the_results": {"notes": ["By Löwdin's projections, O1's p orbital along the axis of Vzz holds 1.34 electrons, and the two across it 1.76 each on average; O4's p orbital along the axis of Vzz holds 1.46 electrons, and the two across it 1.79 each on average; O6's p orbital along the axis of Vzz holds 1.45 electrons, and the two across it 1.78 each on average. These counts move charge from anions to cations, so they compare only between sites with like neighbours, and to about 0.03 electron. In our tests such counts followed large changes of a gradient, but not always those of about 10%.", "Where the asymmetry is near 1, Vzz's sign and axis say little."]}, "run_times": {"this_property": ["r²SCAN+rVV10 single point with electric field gradients (40 atoms, 100 k-points): 24 s on 16 vCPUs (AMD EPYC).", "r²SCAN+rVV10 single point (40 atoms, 100 k-points): 27 s on 16 vCPUs (AMD EPYC).", "Together these used 14 vCPU-minutes."]}}